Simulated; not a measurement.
{"formula": "KMgF3", "space_group": "Pm-3m", "property": "relaxed structure and ground state", "method": {"name": "LAK", "program": "VASP 6.6.1", "in_general": "The crystal is relaxed with density functional theory in VASP, a plane-wave PAW code, using LAK, a meta-GGA functional, with spin. DFT starts from a learned potential's guess (PET-MAD or PET-OMat) where that lies near the starting structure, and from the starting structure too where the guess goes far. A few collinear magnetic orders are tried wherever a moment survives, and the relaxation keeps the starting symmetry unless such an order lowers it. All this is at 0 K, for perfectly ordered crystals, without zero-point energy, spin–orbit coupling, a Hubbard U or long-range dispersion forces. VASP gives the energies, forces and stresses, and our own optimiser moves the atoms and the cell, with the stress corrected for the finite cutoff."}, "values": {"volume_Å3_per_atom": 12.46, "density_g_per_cm3": 3.21, "formation_energy_eV_per_atom": -3.686, "band_gap_eV": 8.31, "least_direct_gap_eV": 8.64, "magnetic_order": "none"}, "structure": {"cell": {"a": 3.964}, "sites": [["K", "1a", 0, 0, 0], ["Mg", "1b", 0.5, 0.5, 0.5], ["F", "3c", 0, 0.5, 0.5]], "relaxed_in": "LAK", "starting_structure": "a measured one from the Crystallography Open Database", "before_relaxation": {"space_group": "Pm-3m", "cell": {"a": 3.99}, "sites": [["K", "1a", 0, 0, 0], ["Mg", "1b", 0.5, 0.5, 0.5], ["F", "3c", 0, 0.5, 0.5]]}}, "measured": ["Measured at an unlisted temperature: a = 3.990 Å (Chakhmouradian et al., Physics and Chemistry of Minerals, 2001; COD 9006966). The relaxed volume is 1.9% smaller."], "notes_on_the_results": {"notes": ["Relaxed KMgF₃: space group Pm-3m, 5 atoms in the primitive cell, 12.46 Å³ per atom, 3.21 g/cm³", "Neighbours: K has 12 F at 2.80 Å [KF₁₂ cuboctahedron]. Mg has 6 F at 1.98 Å [MgF₆ octahedron]. F has 2 Mg at 1.98 Å (180° apart) and 4 K at 2.80 Å. The shortest K–Mg distance is 3.43 Å, K–K 3.96 Å and Mg–Mg 3.96 Å.", "Formation energy: −3.686 eV per atom, from bcc K (space group Im-3m), hcp Mg (space group P6_3/mmc) and F₂ molecules.", "Magnetism: no moments survive from a start with parallel spins.", "Band gap (LAK): 8.31 eV, indirect, from R to Γ. The least direct gap is 8.64 eV, at Γ."]}, "run_times": {"this_calculation": ["VASP, LAK single point, 2 runs (5 atoms): 32 s (500 k-points) and 34 s (5×5×5 k-mesh, spin-polarised, light settings) on 4 vCPUs (AMD EPYC).", "The learned potential PET-OMat, finite-difference Hessian to precondition DFT's relaxation (5 atoms): 7 s on 4 vCPUs (Intel Xeon).", "VASP, LAK relaxation (5 atoms, 5×5×5 k-mesh, 3 steps): 58 s on 4 vCPUs (AMD EPYC).", "VASP, LAK single point with band energies (5 atoms, 128 k-points, bands at 49 k-points): 68 s on 4 vCPUs (AMD EPYC).", "Together these used 13 vCPU-minutes."]}}